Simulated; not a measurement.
{"formula": "Sr3Ir4Al4", "space_group": "I-43m", "property": "Mössbauer parameters", "of": {"nucleus": "193Ir"}, "method": {"name": "r²SCAN", "program": "dft", "known_error": "These runs use's own PAW data, which differ from the ground state's."}, "notes": ["Spin–orbit coupling is left out, which can move the gradients at and beside Ir. In our tests it moved some heavy elements' by next to nothing, and Bi's in Bi₂Se₃ by over half."], "values": {"sites": {"Ir": {"isomer_shift_mm_per_s": 0.48, "quadrupole_splitting_mm_per_s": -2.44, "Vzz_1e21_V_per_m2": -15.8, "asymmetry": 0, "Vzz_axis": "along ⟨111⟩ (towards a neighbouring Al)"}}}, "structure": {"cell": {"a": 7.755}, "sites": [["Sr", "6b", 0, 0.5, 0.5], ["Ir", "8c", 0.1314, 0.1314, 0.1314], ["Al", "8c", 0.3131, 0.3131, 0.3131]], "relaxed_in": "r²SCAN", "starting_structure": "a guess, made by putting other elements into another crystal's structure, and relaxing or resizing it with learned potentials"}, "ground_state": {"method": "r²SCAN", "program": "dft", "energy_above_hull_meV_per_atom": null, "magnetic_order": "none"}, "notes_on_the_results": {"notes": ["The parameters are for atoms at rest. Velocities are for the γ ray of 73 keV. The splitting has the sign of eQVzz, for the ground level's tabulated quadrupole moment Q of +751 mb (Stone, IAEA, INDC(NDS)-0833, 2021).", "By Löwdin's projections in the DFT code, Ir's d orbitals hold 8.20 electrons, and dxy + dx²−y² − (dxz + dyz)/2 − dz² is +0.08, with z along the axis of Vzz. These counts move charge from anions to cations, so they compare only between sites with like neighbours, and to about 0.03 electron. A positive imbalance makes Vzz more positive, but uneven p orbitals, which aren't counted, often outweigh it.", "The isomer shift is against Ir metal, from the density at the nucleus by a straight line that is fitted to the measured shifts of 7 sites. So few sites make the known error itself unsure, and five of them are complex ions, which we calculated in salts of our own choice.", "The remaining notes are on the crystal's structure and ground state.", "We don't give the energy above the hull, which is in doubt."]}, "run_times": {"this_property": ["r²SCAN single point with electric field gradients (11 atoms, 10×10×10 k-mesh): 48 s on 4 vCPUs (Intel Xeon).", "r²SCAN single point with electric field gradients on a coarser k-mesh as a check (11 atoms, 8×8×8 k-mesh): 21 s on 4 vCPUs (Intel Xeon).", "r²SCAN single point (11 atoms, 8×8×8 k-mesh): 25 s on 4 vCPUs (AMD EPYC).", "Together these used 6.3 vCPU-minutes."]}}